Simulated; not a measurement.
{"formula": "KAg3Br6", "space_group": "Cmmm", "property": "relaxed structure and formation energy", "method": {"name": "r²SCAN+rVV10", "program": "dft"}, "notes": ["A learned potential took the relaxation's first steps, and DFT finished it. No distortion of lower symmetry was looked for, except any that an order of spins or orbitals brings, so the crystal may be unstable against one.", "The hull is built from a list of measured and predicted phases of these elements, in the same method. Most of those were relaxed by a learned potential and then loosely by DFT, which in a few left the potential's cell as it was.", "In our tests the cohesive energies of 22 transition metals missed by 0.4 eV per atom on average, and a compound carries its elements' errors in proportion.", "The states at the Fermi level are averaged over about 0.1 eV.", "A label such as Ag1 counts that element's sites, in the structure's order.", "The formation energy is relative to bcc K, fcc Ag and solid Br₂.", "Our list of phases has no other structure of this formula, so none was compared."], "caution": "Some of these results are doubtful; see the notes after them.", "values": {"formation_energy_eV_per_atom": -0.654, "energy_above_hull_meV_per_atom": 39, "cohesive_energy_eV_per_atom": 2.59, "band_gap_eV": 0.0, "states_at_fermi_level_per_eV_per_atom": 0.31, "unenhanced_sommerfeld_coefficient_mJ_per_K2_per_mol_of_atoms": 0.73, "density_g_per_cm3": 4.79, "volume_Å3_per_atom": 29.17, "magnetic_order": "none", "dimensions_of_bonding": 3, "is_polar": false, "nearest_neighbours_Å": {"Ag–Br": 2.56, "K–Br": 3.29}, "neighbours": {"K": "8 Br (4 at 3.29 and 4 at 3.48 Å)", "Ag1": "4 Br at 2.56 Å [AgBr₄ square]", "Ag2": "6 Br (2 at 2.64 and 4 at 2.84 Å) [AgBr₆ octahedron, angles 84 to 96°]", "Br1": "2 Ag at 2.64 Å (133° apart) and 2 K at 3.29 Å", "Br2": "3 Ag (1 at 2.56 and 2 at 2.84 Å) and 1 K at 3.48 Å"}, "lowest_mixture_of_other_formulas": [{"formula": "Ag3Br4", "space_group": "C2/m", "share_of_atoms": 0.525, "formation_energy_eV_per_atom": -0.397, "structure_is_by_analogy": true}, {"formula": "KAgBr3", "space_group": "Pnma", "share_of_atoms": 0.375, "formation_energy_eV_per_atom": -1.013, "structure_is_from": "Alexandria"}, {"formula": "KBr3", "space_group": "Pnma", "share_of_atoms": 0.1, "formation_energy_eV_per_atom": -1.036, "structure_is_by_analogy": true}], "energy_above_that_mixture_meV_per_atom": 39}, "structure": {"cell": {"a": 9.692, "b": 14.321, "c": 4.204}, "sites": [["K", "2a", 0, 0, 0], ["Ag", "2b", 0.5, 0, 0], ["Ag", "4f", 0.25, 0.25, 0.5], ["Br", "4j", 0, 0.1771, 0.5], ["Br", "8p", 0.1907, 0.3767, 0]], "relaxed_in": "r²SCAN+rVV10", "before_relaxation": {"source": "a calculated one from the Alexandria database", "space_group": "Cmmm", "cell": {"a": 9.752, "b": 14.296, "c": 4.506}, "sites": [["K", "2a", 0, 0, 0], ["Ag", "2b", 0.5, 0, 0], ["Ag", "4f", 0.25, 0.25, 0.5], ["Br", "4j", 0, 0.1737, 0.5], ["Br", "8p", 0.1905, 0.3741, 0]]}}, "notes_on_the_results": {"notes": ["Through its 4 Br, Ag1 shares corners with 8 Ag (Ag–Br–Ag 126°). Through its 6 Br, Ag2 shares edges with 2 Ag, and corners with 6 Ag (Ag–Br–Ag 126 to 133°). That count leaves out K.", "No lower state came from starting with parallel or opposed spins.", "By the formula's charges, there are holes on its Ag or its anions, which r²SCAN+rVV10 may spread too far. So the real crystal may have moments or a gap, as most other salts with such holes do in our calculations."], "on_the_method": {"known_error": "On compounds with a large volume per atom in our tests, it missed measured formation enthalpies by 0.06 eV per atom and volumes by 1.7% on average. Its competing phases and elements may have used any of our builds. Put on one zero, their energies agreed within 0.13 meV per atom in nine of ten, but about one magnetic run in fifty ended in another state."}}, "run_times": {"relaxation_and_ground_state": ["The learned potential PET-MAD, first guess at the structure, which DFT may not use (10 atoms): 10 s on 4 vCPUs (Intel Xeon).", "r²SCAN+rVV10 single point, 6 runs (10 atoms): from 17 s (72 k-points, light settings) to 34 s (72 k-points, spin-polarised, light settings) on 4 vCPUs (Intel Xeon), summing to 2.4 min.", "r²SCAN+rVV10 single point, 5 runs: from 11 s (10 atoms, 72 k-points, spin-polarised, light settings) to 18 s (20 atoms, 32 k-points, spin-polarised, light settings) on 16 vCPUs (Intel Xeon), summing to 74 s.", "r²SCAN+rVV10 relaxation (10 atoms, 144 k-points, 6 steps): 15 s on 16 vCPUs (Intel Xeon).", "r²SCAN+rVV10 single point with band energies (10 atoms, 144 k-points, bands at 144 k-points): 17 s on 16 vCPUs (Intel Xeon).", "Together these used 38 vCPU-minutes."]}}